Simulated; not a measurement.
{"formula": "MgAg6Al2", "space_group": "C2/c", "property": "plasma frequency and Fermi velocity", "method": {"name": "r²SCAN", "program": "The DFT code and BoltzTraP2 26.3.1", "known_error": "In our tests on 28 metals, its plasma frequencies missed the measured ones by 13% in the median and were mostly too high, most of all in the magnets Fe and FeSn, at 1.7 and 2.6 times the measured."}, "notes": ["BoltzTraP2 interpolated the bands from 11106 irreducible k-points. The sums over the Fermi surface are at 300 K, without spin–orbit coupling. The plasma frequency is Drude's, unscreened. All electrons are taken to have one mean free path λ, which isn't calculated. Correlations that make electrons heavier are left out."], "structure": {"cell": {"a": 13.112, "b": 9.538, "c": 4.903, "beta": 96.97}, "sites": [["Mg", "4e", 0, 0.1203, 0.25], ["Ag", "8f", 0.0552, 0.3764, 0.5227], ["Ag", "8f", 0.1156, 0.1309, 0.8067], ["Ag", "8f", 0.2284, 0.1226, 0.348], ["Al", "8f", 0.1644, 0.3719, 0.0921]], "relaxed_in": "r²SCAN", "starting_structure": "a calculated one from the Alexandria database"}, "values": {"plasma_frequency_eV": 6.71, "rms_fermi_velocity_1e5_m_per_s": 10.9, "resistivity_times_mean_free_path_1e-16_ohm_m2": 12.4, "lowest_plasma_frequency_eV": 6.4, "highest_plasma_frequency_eV": 6.95, "resistivity_times_mean_free_path_along_best_axis_1e-16_ohm_m2": 11.9, "resistivity_times_mean_free_path_along_worst_axis_1e-16_ohm_m2": 13.4}, "ground_state": {"method": "r²SCAN", "program": "dft", "energy_above_hull_meV_per_atom": 48, "magnetic_order": "none"}, "notes_on_the_results": {"notes": ["The plasma frequency is 6.95 eV along b, 6.77 at 14° from the normal to the ab plane and 6.40 at 14° from a, with a root mean square of 6.71. On their own k-mesh, these sums have 0.24 states per eV and atom at the Fermi level.", "The resistivity times λ is 11.9 × 10⁻¹⁶ Ω m² at 8° from the normal to the ab plane, 12.0 along b and 13.4 at 8° from a, with a harmonic mean of 12.4.", "The remaining notes are on the crystal's structure and ground state.", "Another structure of this formula, one from Alexandria in space group P4_2/mnm, lies 17 meV per atom below the crystal."]}, "run_times": {"this_property": ["r²SCAN single point with band energies, 37 runs (18 atoms, 147 k-points): from 34 s (bands at 201 k-points) to 4.3 min (bands at 585 k-points) on 16 vCPUs (Intel Xeon), summing to 57 min.", "BoltzTraP2, band interpolation and Boltzmann transport, 4 runs (18 atoms, 8 bands): from 7 s (78 irreducible k-points) to 17 s (1,433 irreducible k-points) on 4 vCPUs (AMD EPYC), summing to 43 s.", "BoltzTraP2, band interpolation and Boltzmann transport, 2 runs (18 atoms, 8 bands): 41 s (3,872 irreducible k-points) and 5.6 min (11,106 irreducible k-points) on 32 vCPUs (Intel Xeon).", "Together these used 19 vCPU-hours."]}}